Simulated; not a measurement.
{"formula": "TmBi2O4Cl", "space_group": "P4/mmm", "property": "phonon spectrum", "method": {"name": "harmonic phonons by finite displacements in r²SCAN", "program": "Our DFT code for the forces and phonopy 4.13 for the interpolation, with our own scripts for the force constants and sums", "known_error": "In our tests of r²SCAN on insulators without moments, the highest optical frequency at Γ, without any longitudinal shift, was typically 1.3% from the measured one (91 crystals) and the entropy at 298 K 1.2% (62), with nine in ten within about 6 and 4%, but one soft polar mode was 30% too low."}, "notes": ["The force constants are from frozen waves at 7 distinct wavevectors, on a superlattice that is at least 10 Å across.", "The LO–TO splitting is from Born charges and ε∞ found by perturbation theory in our DFT code with r²SCAN.", "The sums over the modes are given whether or not the crystal survives to each temperature, and leave out anharmonicity and thermal expansion.", "The sums also lack the part of the 4f electrons that are held in the core.", "An instability between the calculated wavevectors could be missed, as could a weak one to a uniform strain.", "The Debye temperature is that of a Debye spectrum with the same mean frequency, and can lie far from the usual one, which rests on the sound waves.", "The dispersion's lines are in the reciprocal axes of the conventional cell, and run from Γ up to the wave that doubles the primitive cell. A point with * is interpolated, which is least sure for the lowest branches, and can make a real mode imaginary. At ζ = 0 the longitudinal modes have their shift for that direction.", "The vibrations are calculated without spin–orbit coupling, which can shift them with such heavy atoms.", "Our tests of these vibrations against measurement had no crystal with a partly filled 4f shell in the core.", "The remaining notes are on the crystal's structure and ground state.", "Tm is calculated as trivalent, with its 4f electrons held in the core, so their moment and levels are left out. Its PAW file is pslibrary's, regenerated with an added f projector that was set by agreement with VASP.", "Tm's empty 4f level may really lie below the conduction band, and narrow the gap.", "The gap in r²SCAN is typically 20 to 30% too narrow, by our tests.", "With spin–orbit coupling a gap in r²SCAN is usually too narrow, so it needn't be nearer the real one than the gap without.", "The ground state's values with spin–orbit coupling are our DFT code's without it, plus the changes that VASP finds in r²SCAN, since our DFT code can't add it with our PAW files that hold 4f electrons in the core."], "caution": "The crystal's structure or ground state is in some doubt; see the notes after the results.", "structure": {"cell": {"a": 3.83, "c": 8.946}, "sites": [["Tm", "1a", 0, 0, 0], ["Bi", "2h", 0.5, 0.5, 0.2756], ["O", "4i", 0, 0.5, 0.1502], ["Cl", "1b", 0, 0, 0.5]], "relaxed_in": "r²SCAN", "starting_structure": "a measured one from the Crystallography Open Database"}, "values": {"has_imaginary_modes": false, "highest_frequency_cm-1": 604, "optical_frequencies_at_gamma_cm-1": [58, 58, 99, 99, 106, 107, 107, 129, 198, 276, 276, 284, 284, 315, 432, 451, 480, 480, 482, 482, 562], "frequencies_at_zone_boundary_cm-1": {"Z": [22, 22, 43, 54, 54, 99, 99, 106, 106, 111, 172, 196, 276, 276, 284, 284, 316, 451, 480, 480, 483, 483, 537, 562], "X": [71, 73, 75, 94, 101, 101, 107, 113, 134, 150, 165, 167, 255, 376, 384, 396, 410, 410, 419, 445, 468, 504, 511, 538], "R": [72, 72, 81, 90, 101, 102, 106, 113, 132, 141, 166, 170, 256, 377, 385, 398, 410, 411, 419, 444, 467, 508, 511, 535], "M": [99, 99, 110, 115, 116, 131, 133, 133, 137, 137, 168, 180, 180, 229, 262, 274, 294, 294, 410, 410, 480, 553, 572, 604], "A": [99, 99, 111, 116, 122, 123, 129, 129, 140, 140, 168, 179, 179, 229, 262, 274, 295, 295, 410, 410, 482, 552, 581, 596]}, "dispersion_cm-1": {"(ζ, 0, 0)": {"ζ = 0": [0, 0, 0, 58, 58, 99, 106, 107, 107, 124, 129, 198, 276, 283, 283, 315, 423, 432, 451, 480, 480, 482, 562, 562], "ζ = 1/8*": [18, 33, 49, 63, 73, 100, 106, 107, 111, 128, 134, 186, 287, 293, 295, 320, 425, 426, 445, 477, 480, 486, 553, 563], "ζ = 1/4*": [42, 58, 69, 84, 95, 102, 106, 107, 118, 135, 148, 170, 281, 316, 326, 347, 414, 429, 440, 466, 472, 496, 540, 555], "ζ = 3/8*": [64, 70, 71, 94, 101, 103, 106, 110, 130, 144, 162, 165, 263, 355, 368, 371, 404, 423, 444, 455, 457, 502, 523, 543], "ζ = 1/2": [71, 73, 75, 94, 101, 101, 107, 113, 134, 150, 165, 167, 255, 376, 384, 396, 410, 410, 419, 445, 468, 504, 511, 538]}, "(ζ, ζ, 0)": {"ζ = 0": [0, 0, 0, 58, 58, 99, 106, 107, 107, 124, 129, 198, 276, 283, 283, 315, 423, 432, 451, 480, 480, 482, 562, 562], "ζ = 1/8*": [27, 33, 72, 73, 76, 103, 105, 106, 121, 130, 134, 181, 265, 270, 311, 336, 423, 437, 438, 465, 475, 499, 549, 568], "ζ = 1/4*": [61, 65, 92, 98, 99, 108, 112, 116, 133, 149, 154, 163, 237, 260, 286, 345, 393, 411, 444, 451, 454, 535, 538, 580], "ζ = 3/8*": [90, 93, 99, 104, 113, 122, 125, 127, 133, 149, 171, 173, 214, 242, 261, 312, 317, 330, 423, 430, 470, 546, 566, 596], "ζ = 1/2": [99, 99, 110, 115, 116, 131, 133, 133, 137, 137, 168, 180, 180, 229, 262, 274, 294, 294, 410, 410, 480, 553, 572, 604]}, "(0, 0, ζ)": {"ζ = 0": [0, 0, 0, 58, 58, 99, 99, 107, 107, 129, 162, 198, 276, 276, 283, 283, 315, 451, 480, 480, 482, 482, 536, 562], "ζ = 1/8*": [8, 8, 15, 58, 58, 99, 99, 107, 107, 126, 164, 198, 276, 276, 284, 284, 315, 451, 480, 480, 482, 482, 536, 562], "ζ = 1/4*": [15, 15, 29, 57, 57, 99, 99, 107, 107, 120, 168, 197, 276, 276, 284, 284, 316, 451, 480, 480, 483, 483, 537, 562], "ζ = 3/8*": [20, 20, 39, 55, 55, 99, 99, 106, 106, 114, 171, 196, 276, 276, 284, 284, 316, 451, 480, 480, 483, 483, 537, 562], "ζ = 1/2": [22, 22, 43, 54, 54, 99, 99, 106, 106, 111, 172, 196, 276, 276, 284, 284, 316, 451, 480, 480, 483, 483, 537, 562]}}, "density_of_states": {"bin_width_cm-1": 40, "percent_of_modes": [1, 7, 23, 12, 6, 1, 6, 5, 5, 3, 8, 9, 2, 7, 3, 0]}, "mean_frequency_cm-1": 262, "mean_frequency_by_element_cm-1": {"Tm": 125, "Bi": 118, "O": 404, "Cl": 120}, "debye_temperature_of_the_mean_frequency_K": 503, "widest_gap_cm-1": 0, "zero_point_energy_meV_per_atom": 48.8, "vibrational_free_energy_meV_per_atom": {"50 K": 48, "100 K": 45, "200 K": 30, "298 K": 6, "600 K": -106, "1000 K": -313}, "vibrational_entropy_J_per_K_mol_atoms": {"50 K": 3.0, "100 K": 9.0, "200 K": 19.4, "298 K": 27.3, "600 K": 43.2, "1000 K": 55.6}, "isochoric_heat_capacity_J_per_K_mol_atoms": {"50 K": 5.9, "100 K": 11.7, "200 K": 18.2, "298 K": 21.2, "600 K": 23.8, "1000 K": 24.5}, "isochoric_specific_heat_at_298_K_J_per_g_K": 0.247, "mean_on_site_force_constant_N_per_m": {"Tm": 187, "Bi": 231, "O": 166, "Cl": 32}, "rms_displacement_along_one_axis_at_298_K_Å": {"Tm": 0.075, "Bi": 0.073, "O": 0.083, "Cl": 0.128}, "rms_displacement_along_one_axis_at_0_K_Å": {"Tm": 0.031, "Bi": 0.029, "O": 0.055, "Cl": 0.064}, "rms_displacement_by_axis_at_298_K_Å": {"Tm": {"c": 0.086, "perpendicular to c": 0.069}, "Bi": {"c": 0.075, "perpendicular to c": 0.072}, "O": {"c": 0.093, "perpendicular to c": 0.078}, "Cl": {"c": 0.136, "perpendicular to c": 0.124}}}, "ground_state": {"method": "r²SCAN", "program": "our DFT code", "energy_above_hull_meV_per_atom": 0, "magnetic_order_without_4f_moments": "none"}, "notes_on_the_results": {"notes": ["The optical frequencies at Γ are without the shift of the longitudinal modes, which takes none above the highest.", "The zone's boundary is listed only where a wave doubles the cell. The softest mode there has 67% of its kinetic energy on Bi and 25% on Tm, and moves the atoms mostly perpendicular to c.", "The spectrum has no gap wider than 6 cm⁻¹.", "The remaining notes are on the crystal's structure and ground state.", "The ground state's band edges weren't searched for again with spin–orbit coupling, so its gap with that may be too wide."]}, "run_times": {"this_property": ["Our DFT code, r²SCAN single point, 9 runs (8 atoms, 256 k-points): 14 to 36 s each on 4 vCPUs (AMD EPYC), summing to 4.7 min.", "Our DFT code, r²SCAN single point, 24 runs: from 16 s (16 atoms, 128 k-points) to 52 s (32 atoms, 64 k-points) on 16 vCPUs (AMD EPYC), summing to 11 min.", "Our DFT code, r²SCAN DFPT permittivity and Born charges with their ground state (8 atoms, 100 k-points, 400-point k-mesh for the field's response in a reduced basis, 1,176-point k-mesh for the sum of the electric susceptibility): 1.8 min on 4 vCPUs (AMD EPYC).", "phonopy, phonon spectrum and thermal properties from given force constants (8 atoms): 2 s on 4 vCPUs (AMD EPYC).", "phonopy, phonon density of states from given force constants (8 atoms): 2 s on 4 vCPUs (AMD EPYC).", "phonopy, phonon dispersion from given force constants (8 atoms): 2 s on 4 vCPUs (AMD EPYC).", "Together these used 3.3 vCPU-hours."]}}